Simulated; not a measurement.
{"formula": "MgV2Pd9", "space_group": "P4/mmm", "property": "relaxed structure and formation energy", "method": {"name": "r²SCAN", "program": "dft", "known_error": "On magnetic metals in our tests, it missed measured formation enthalpies by 0.08 eV per atom and volumes by 2% on average. Its competing phases and elements may have used any of our builds. Put on one zero, their energies agreed within 0.13 meV per atom in nine of ten, but about one magnetic run in fifty ended in another state."}, "notes": ["A learned potential took the relaxation's first steps, and DFT finished it. No distortion of lower symmetry was looked for, except any that an order of spins or orbitals brings, so the crystal may be unstable against one.", "The hull is built from a list of measured and predicted phases of these elements, in the same method. Most of those were relaxed by a learned potential and then loosely by DFT, which in a few left the potential's cell as it was.", "In our tests the cohesive energies of 22 transition metals missed by 0.4 eV per atom on average, and a compound carries its elements' errors in proportion.", "The states at the Fermi level are averaged over about 0.1 eV.", "A label such as Pd1 counts that element's sites, in the structure's order.", "The formation energy is relative to hcp Mg, bcc V and fcc Pd (ferromagnetic in r²SCAN, unlike the real metal; the moments lower that metal by about 10 meV per Pd atom).", "Our list of phases has no other structure of this formula, so none was compared.", "r²SCAN can give a metal moments that are too large, or that the real one lacks, and can choose the wrong order."], "values": {"formation_energy_eV_per_atom": -0.358, "energy_above_hull_meV_per_atom": 2, "cohesive_energy_eV_per_atom": 4.35, "band_gap_eV": 0.0, "states_at_fermi_level_per_eV_per_atom": 0.8, "unenhanced_sommerfeld_coefficient_mJ_per_K2_per_mol_of_atoms": 1.89, "density_g_per_cm3": 10.17, "volume_Å3_per_atom": 14.74, "magnetic_order": "antiferromagnetic", "kind_of_order_is_decided_in_this_method": true, "net_moment_μB_per_formula_unit": 0.0, "dimensions_of_bonding": 3, "is_polar": false, "nearest_neighbours_Å": {"V–Pd": 2.67, "Pd–Pd": 2.73, "Mg–Pd": 2.74}, "neighbours": {"Mg": "12 Pd (4 at 2.74 and 8 at 2.82 Å) [cuboctahedron]", "V": "12 Pd (4 at 2.67, 4 at 2.74 and 4 at 2.79 Å) [cuboctahedron]", "Pd1": "4 Mg at 2.74 Å and 8 Pd at 2.82 Å [cuboctahedron]", "Pd2": "8 Pd (4 at 2.73 and 4 at 2.74 Å) and 4 V at 2.79 Å [cuboctahedron]", "Pd3": "8 Pd at 2.73 Å and 4 V at 2.74 Å [cuboctahedron]", "Pd4": "2 V at 2.67 Å, 8 Pd (2 at 2.73, 4 at 2.74 and 2 at 2.82 Å) and 2 Mg at 2.82 Å [cuboctahedron]"}, "shortest_distances_of_other_pairs_Å": {"Mg–Mg": 3.88, "V–V": 3.88, "Mg–V": 3.88}, "lowest_mixture_of_other_formulas": [{"formula": "MgVPd6", "space_group": "P4/mmm", "share_of_atoms": 0.667, "formation_energy_eV_per_atom": -0.4, "structure_is_from": "Alexandria"}, {"formula": "VPd3", "space_group": "I4/mmm", "share_of_atoms": 0.333, "formation_energy_eV_per_atom": -0.278, "structure_is_from": "the Materials Project"}], "energy_above_that_mixture_meV_per_atom": 2}, "structure": {"cell": {"a": 3.876, "c": 11.778}, "sites": [["Mg", "1a", 0, 0, 0], ["V", "2g", 0, 0, 0.3294], ["Pd", "1c", 0.5, 0.5, 0], ["Pd", "2e", 0, 0.5, 0.5], ["Pd", "2h", 0.5, 0.5, 0.337], ["Pd", "4i", 0, 0.5, 0.1739]], "relaxed_in": "r²SCAN", "before_relaxation": {"source": "a calculated one from the Alexandria database", "space_group": "P4/mmm", "cell": {"a": 3.909, "c": 11.796}, "sites": [["Mg", "1a", 0, 0, 0], ["V", "2g", 0, 0, 0.3286], ["Pd", "1c", 0.5, 0.5, 0], ["Pd", "2e", 0, 0.5, 0.5], ["Pd", "2h", 0.5, 0.5, 0.338], ["Pd", "4i", 0, 0.5, 0.1761]]}}, "run_times": {"relaxation_and_ground_state": ["The learned potential PET-OMat, first guess at the structure, which DFT may not use (12 atoms): 16 s on 4 vCPUs (AMD EPYC).", "r²SCAN single point, 4 runs (12 atoms): from 14 s (50 k-points, spin-polarised) to 36 s (256 k-points, spin-polarised, light settings) on 4 vCPUs (AMD EPYC), summing to 93 s.", "r²SCAN single point, 12 runs (spin-polarised): from 16 s (24 atoms, 128 k-points, light settings) to 37 s (24 atoms, 243 k-points) on 16 vCPUs (AMD EPYC), summing to 4.6 min.", "r²SCAN relaxation (12 atoms, 200 k-points, spin-polarised, 5 steps): 18 s on 16 vCPUs (AMD EPYC).", "r²SCAN single point with band energies (24 atoms, 243 k-points, bands at 65 k-points, spin-polarised): 92 s on 16 vCPUs (AMD EPYC).", "Together these used 1.8 vCPU-hours."]}}